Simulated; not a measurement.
{"formula": "Bi2OS2", "space_group": "P4/nmm", "property": "point defect", "of": {"defect": "interstitial H"}, "method": {"name": "HSE06 supercell at one k-point, with the atoms held where r²SCAN+rVV10 left them after a search in PBEsol, and corrected for its size", "program": "VASP 6.6.1, with our DFT code for the band gap and the permittivities, and pydefect 0.10.1 for the correction", "known_error": "Hydrogen's levels were 0.09 eV from measured ones on average in eight semiconductors."}, "notes": ["Only its likeliest places were calculated, so a lower one may have been missed. Only the nearest neighbours are listed, so longer bonds may be left out.", "A shallow level's depth isn't the hybrid's own, since the model takes its mass and permittivity from the study in r²SCAN.", "The remaining notes are on the crystal's structure and ground state.", "The ground state's two gaps alone don't show whether spin–orbit coupling has inverted the bands.", "Without spin–orbit coupling, the gap in r²SCAN+rVV10 of a compound of Pb, Bi or Po can be far wider than the real one, as it is in PbTe and Bi₂Te₃.", "With spin–orbit coupling a gap in r²SCAN+rVV10 is usually too narrow, unless the bands are inverted, so it needn't be nearer the real one than the gap without."], "caution": "Some of these results are doubtful; see the notes after them.", "structure": {"origin_choice": 2, "cell": {"a": 3.948, "c": 13.913}, "sites": [["Bi", "2c", 0.25, 0.25, 0.0898], ["Bi", "2c", 0.25, 0.25, 0.6331], ["O", "2a", 0.75, 0.25, 0], ["S", "2c", 0.25, 0.25, 0.3924], ["S", "2c", 0.25, 0.25, 0.8129]], "relaxed_in": "r²SCAN+rVV10", "starting_structure": "a calculated one from the Materials Project"}, "values": {"host_band_gap_eV": 1.28, "stable_charges": [1, 0], "transition_levels": [{"charges": "+1/0", "above_valence_band_eV": 1.28, "below_conduction_band_eV": 0.0, "kind": "shallow donor"}]}, "ground_state": {"method": "r²SCAN+rVV10", "program": "our DFT code", "energy_above_hull_meV_per_atom": 0, "magnetic_order": "none"}, "notes_on_the_results": {"notes": ["Charges from +1 to −1 were calculated, in a supercell of 80 atoms whose images lie 11.2 Å apart. There, at one mean-value k-point, away from Γ, VASP relaxed eleven defect structures with PBEsol, and then, with r²SCAN+rVV10, the best at each charge that the defect held. A relaxation stops, often at its first step in the second functional, once it is predicted to gain under 4 meV more in the first or 8 meV in the second, and that gain is counted. One that runs out of steps may have up to 50 meV left. The size correction (after Kumagai and Oba) uses a static permittivity of 27 to over 200 by axis.", "VASP then ran HSE06 on two of the defect's structures and on the perfect cell, with the atoms held. Those are the states that were stable in r²SCAN or might become so, and the hybrid hasn't tested any other charge. The valence-band top is the perfect cell's highest level, moved by r²SCAN's step from its k-point to the true top, and the gap of 1.3 eV is HSE06's by our DFT code. These values leave out spin–orbit coupling, which narrows the ground state's gap by 0.59 eV.", "As the Fermi level rises through the gap, the defect's charge goes from +1 to 0. (+1/0) is shallow: no deeper state of its electron was found, and a hydrogen-like model with a calculated band mass of 0.28 free-electron masses binds it by under 0.01 eV. No negative state was found to be stable in the gap.", "Counting from the valence-band top, the study from r²SCAN+rVV10's energies, in the same gap, has (+1/0) shallow, under 0.01 eV from the conduction-band bottom by a hydrogen-like model.", "At a charge of +1, it has 1 O at 0.99 Å.", "In HSE06 some of the charge is in a band at a charge of 0, so that state is left out.", "These further numbers aren't settled. A state at a charge of 0 isn't counted, since some of the charge is in a band. If it is counted, then by HSE06's own states, at +1 and 0, (+1/0) lies 0.61 eV inside the conduction band. The energy of so spread an electron depends on the cell. At its one k-point, the perfect crystal's lowest empty level lies 0.66 eV above the conduction-band bottom, and the electron gains up to 0.08 eV by exchange with itself."]}, "run_times": {"this_property": ["Our DFT code, r²SCAN single point, 2 runs (10 atoms): 5 s (50 k-points) and 6 s (196 k-points) on 4 vCPUs.", "Our DFT code, r²SCAN single point with band energies, 7 runs (10 atoms): from 5 s (50 k-points, bands at 7 k-points) to 9 s (50 k-points, bands at 10 k-points) on 4 vCPUs, summing to 52 s.", "Our DFT code, HSE06 single point with band energies (10 atoms, 98 k-points, bands at 2 k-points): 31 s on 16 vCPUs (AMD EPYC).", "Our DFT code, r²SCAN DFPT Γ-point phonons, permittivity and Born charges with their ground state (10 atoms, 128 k-points, 672-point k-mesh for the field's response in a reduced basis): 4.5 min on 16 vCPUs (AMD EPYC).", "Our DFT code, r²SCAN DFPT Γ-point phonons with their ground state (10 atoms, 400 k-points): 4.0 min on 16 vCPUs (AMD EPYC).", "pydefect, finite-size charge corrections, 12 runs: 3 to 5 s each on 4 vCPUs (AMD EPYC), summing to 49 s.", "Its runs, timed or not, include those on the perfect crystal, and the semilocal search for the defect's structures."]}}